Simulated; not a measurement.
{"formula": "C18H12N6NiS4", "space_group": "P-1", "property": "electric field gradients and quadrupole couplings", "method": {"name": "r²SCAN+rVV10", "program": "our DFT code", "known_error": "In our tests on 74 crystals, 83 quadrupole couplings of various elements lay typically 10% from the measured ones, and within 25% four times in five, though small ones can be far off."}, "notes": ["The gradients are for atoms at rest. Vzz is the tensor's principal value of largest size. A coupling is the size of eQVzz/h, for the isotope's tabulated quadrupole moment Q (Stone, IAEA, INDC(NDS)-0833, 2021). A site's number counts its element's sites in the structure's order.", "The gradient at Ni is less sure than the known error says. In our repeats of gradients over 0.3 × 10²¹ V/m² that passed our other checks, our DFT code's and VASP's sizes differed by over a quarter at 17 of 48 sites of Ni and 12 of 44 of Ir, against 4% of all others.", "Our tests had no ²H, and no ¹⁴N in a molecule. Where water or a CH₃, NH₃ or NH₄ group turns, a measured coupling is an average, and can be far smaller."], "caution": "The crystal's structure or ground state is in some doubt; see the notes after the results.", "values": {"sites": {"Ni": {"Vzz_1e21_V_per_m2": -16.0, "asymmetry": 0.59, "isotope": "61Ni", "quadrupole_coupling_size_MHz": 62.8, "highest_NQR_line_MHz": 33.2}, "C1": {"Vzz_1e21_V_per_m2": -3.66, "asymmetry": 0.72}, "C2": {"Vzz_1e21_V_per_m2": -3.38, "asymmetry": 0.67}, "C3": {"Vzz_1e21_V_per_m2": 3.47, "asymmetry": 0.24}, "C4": {"Vzz_1e21_V_per_m2": 3.26, "asymmetry": 0.19}, "C5": {"Vzz_1e21_V_per_m2": 0.98, "asymmetry": 0.42}, "C6": {"Vzz_1e21_V_per_m2": 4.52, "asymmetry": 0.09}, "C7": {"Vzz_1e21_V_per_m2": -3.5, "asymmetry": 0.07}, "C8": {"Vzz_1e21_V_per_m2": 0.91, "asymmetry": 0.63}, "C9": {"Vzz_1e21_V_per_m2": -3.61, "asymmetry": 0.11}, "N1": {"Vzz_1e21_V_per_m2": 1.59, "asymmetry": 0.66, "Vzz_axis": "at 88° to the line to its nearest atom, an H", "isotope": "14N", "quadrupole_coupling_size_MHz": 0.786, "highest_NQR_line_MHz": 0.72}, "N2": {"Vzz_1e21_V_per_m2": -7.28, "asymmetry": 0.3, "Vzz_axis": "towards a neighbouring C", "isotope": "14N", "quadrupole_coupling_size_MHz": 3.6, "highest_NQR_line_MHz": 2.96}, "N3": {"Vzz_1e21_V_per_m2": -7.84, "asymmetry": 0.3, "Vzz_axis": "towards a neighbouring C", "isotope": "14N", "quadrupole_coupling_size_MHz": 3.87, "highest_NQR_line_MHz": 3.19}, "H1": {"Vzz_1e21_V_per_m2": 3.09, "asymmetry": 0.13, "isotope": "2H", "quadrupole_coupling_size_MHz": 0.214, "highest_NQR_line_MHz": 0.167}, "H2": {"Vzz_1e21_V_per_m2": 2.72, "asymmetry": 0.07, "isotope": "2H", "quadrupole_coupling_size_MHz": 0.188, "highest_NQR_line_MHz": 0.144}, "H3": {"Vzz_1e21_V_per_m2": 2.77, "asymmetry": 0.08, "isotope": "2H", "quadrupole_coupling_size_MHz": 0.191, "highest_NQR_line_MHz": 0.148}, "H4": {"Vzz_1e21_V_per_m2": 2.82, "asymmetry": 0.04, "isotope": "2H", "quadrupole_coupling_size_MHz": 0.195, "highest_NQR_line_MHz": 0.148}, "H5": {"Vzz_1e21_V_per_m2": 2.84, "asymmetry": 0.06, "isotope": "2H", "quadrupole_coupling_size_MHz": 0.196, "highest_NQR_line_MHz": 0.15}, "H6": {"Vzz_1e21_V_per_m2": 2.81, "asymmetry": 0.02, "isotope": "2H", "quadrupole_coupling_size_MHz": 0.194, "highest_NQR_line_MHz": 0.147}, "S1": {"Vzz_1e21_V_per_m2": 18.6, "asymmetry": 0.25, "isotope": "33S", "quadrupole_coupling_size_MHz": 31.3, "highest_NQR_line_MHz": 15.8}, "S2": {"Vzz_1e21_V_per_m2": 19.0, "asymmetry": 0.25, "isotope": "33S", "quadrupole_coupling_size_MHz": 31.8, "highest_NQR_line_MHz": 16.1}}}, "structure": {"cell": {"a": 7.321, "b": 8.87, "c": 9.236, "alpha": 115.4, "beta": 94.58, "gamma": 108.25}, "sites": [["Ni", "1a", 0, 0, 0], ["C", "2i", 0.1475, 0.4809, 0.2717], ["C", "2i", 0.1877, 0.7797, 0.4571], ["C", "2i", 0.2178, 0.4582, 0.4008], ["C", "2i", 0.2594, 0.763, 0.5897], ["C", "2i", 0.2611, 0.191, 0.8368], ["C", "2i", 0.2746, 0.6007, 0.561], ["C", "2i", 0.3173, 0.2546, 0.725], ["C", "2i", 0.3978, 0.2066, 0.9592], ["C", "2i", 0.398, 0.6958, 0.0113], ["N", "2i", 0.1343, 0.6391, 0.3037], ["N", "2i", 0.2304, 0.6106, 0.985], ["N", "2i", 0.3568, 0.299, 0.6262], ["H", "2i", 0.0824, 0.6525, 0.2055], ["H", "2i", 0.0993, 0.3777, 0.1429], ["H", "2i", 0.1702, 0.8999, 0.4663], ["H", "2i", 0.2289, 0.3312, 0.376], ["H", "2i", 0.3022, 0.875, 0.7138], ["H", "2i", 0.3314, 0.5841, 0.6627], ["S", "2i", 0.0098, 0.0779, 0.8088], ["S", "2i", 0.3191, 0.1047, 0.0785]], "relaxed_in": "r²SCAN+rVV10", "starting_structure": "a measured one from the Crystallography Open Database"}, "ground_state": {"method": "r²SCAN+rVV10", "program": "our DFT code", "energy_above_hull_meV_per_atom": 286, "magnetic_order": "none"}, "notes_on_the_results": {"notes": ["By Löwdin's projections, N1's p orbital along the axis of Vzz holds 1.20 electrons, and the two across it 1.35 each on average; N2's p orbital along the axis of Vzz holds 1.49 electrons, and the two across it 1.14 each on average; N3's p orbital along the axis of Vzz holds 1.49 electrons, and the two across it 1.12 each on average. These counts move charge from anions to cations, so they compare only between sites with like neighbours, and to about 0.03 electron. In our tests such counts followed large changes of a gradient, but not always those of about 10%.", "The remaining notes are on the crystal's structure and ground state.", "In our tests on crystals of molecules, so narrow a gap in r²SCAN+rVV10 was typically 40 to 50% narrower than HSE06's."]}, "run_times": {"this_property": ["Our DFT code, r²SCAN+rVV10 single point with electric field gradients (41 atoms, 80 k-points): 19 s on 16 vCPUs (AMD EPYC).", "Our DFT code, r²SCAN+rVV10 single point (41 atoms, 80 k-points): 31 s on 16 vCPUs (AMD EPYC).", "Together these used 13 vCPU-minutes."]}}